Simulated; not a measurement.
{"step": "HCOOH* → CHOH* + O*", "covered_by": "CH2CHCH2*, 3 in the cell, or 2.8 a nm²", "face": "Rh(211)", "about": "Part of a network of reactions for the thermal atomic layer deposition of Rh on itself. The slab was cut from the crystal at rev-vdW-DF2's lattice (a = 3.811 Å), and is 8.4 Å thick, with its lowest 50% of atoms held. It has (111) terraces three atoms wide, between (100) steps. In rev-vdW-DF2's tests of this slab with Cl, CO and an adatom, a finer k-mesh than the energies' moved an energy of adsorption by up to 0.02 eV (1.3%), a wider cell (where the site was the same) by 0.006 eV (0.4%), and more held layers by 0.03 eV (1.7%), where the percentages are of those energies' mean size. The clean slab has no moment in rev-vdW-DF2, but r²SCAN+rVV10 has a magnetic state that is 2 meV an atom lower, which isn't used.", "method": "Plane-wave PAW DFT in our DFT code. rev-vdW-DF2 made the structures and vibrations, from starts that learned potentials proposed, and r²SCAN+rVV10, optB88-vdW and RPBE are single points on those structures. optB88-vdW is close kin to rev-vdW-DF2, so their agreement shows little. RPBE has no dispersion, so it binds large fragments too weakly, to the slab and to each other. A star marks what is adsorbed. Energies are electronic, with no zero-point energy unless they say so. PET-MAD ran with D3 dispersion. The slab is Rh72, with its lowest 36 atoms held, in a cell of 1.07 nm² by 25 Å, with a dipole correction. Its k-mesh is 2×2 shifted for structures and 3×3 for energies, which are extrapolated from a Gaussian smearing of 0.2 eV. Each energy had a search for lower electronic states. rev-vdW-DF2's also tested for a magnet, and the other methods have spin only where it found one. In a bond or a structure the slab's atoms are marked (s) and the layer's (l), and z is from the slab's highest atom under the layer alone. Atoms count as bonded within 1.22 times the sum of their covalent radii plus 0.1 Å, and hollows of different stacking aren't told apart. Wavenumbers are with the slab held still, so by the reduced mass the stretch of a bond to one of its atoms is too low, by up to about half where that atom is much the lighter. The layer is held still too, so the stretch of a heavy atom's bond to one of its light atoms can be several times too low. The layer's copies are spectators, and whatever the equation names is added to them. Every structure has that same count, which stay whole on the slab but are arranged anew, and its energy is taken against the layer alone, as its own search arranged it, which needn't be the lowest way. What is added can squeeze the spectators into the rest of a small cell, which can cost more than on a wide face at this coverage. Only a metal atom that is added, bare or in a complex, may bond to spectators, and not if one of its ligands is their like. Any other bond to one counts as another species, and so as another step. Whether such a layer would form, or last at a process's temperature, isn't tested here. Each reactant and product is at its lowest found, in a cell of its own with the whole layer.", "the_layer_alone_in_rev-vdW-DF2": {"copies_by_their_bonds": {"C to 1 Rh (×3)": 3}}, "search": "The learned potential PET-MAD began 18 scans and 40 guesses with the bonds half made, tried tops in 64 further arrangements of the spectators, and refined the lowest. DFT tried 3 of its lowest paths, and a lower one may exist. Moves between sites, of the spectators too, are taken to be faster than the step.", "known_errors": ["Against 15 barriers of small molecules on Ru, Rh, Ir and NiAl, derived from measurements (three are those of functionals that match molecular beams, one of them RPBE), the mean absolute error was 0.41 eV (46% of the mean size) in rev-vdW-DF2, 0.50 (55%) in r²SCAN+rVV10, 0.35 (39%) in optB88-vdW and 0.16 (18%) in RPBE. On average rev-vdW-DF2 put the 7 from the gas 0.56 eV (77%) too low, the 5 splittings on the surface 0.29 eV (31%) too low and the 3 recombinations 0.28 eV (22%) too high. In rev-vdW-DF2, 29 differences between them of over 0.2 eV (0.87 on average) were 58% off, and 86% had the right sign. So rev-vdW-DF2 missed our pass mark (0.2 eV and 25%, with differences under 50% off and 85% right in sign). RPBE met it. Trends between faces are barely tested. No measured case had a halogen, a precursor or a large ligand, or was on Mo or a silicide.", "That check is of clean faces. Among spectators only two values were checked, water's binding among O on Ru and CO's barrier to burning among O on Rh (with 0.44 of a layer, against the measured 0.5), and the mean absolute error was 0.18 eV (20% of the mean size) in rev-vdW-DF2, 0.33 (37%) in r²SCAN+rVV10, 0.18 (21%) in optB88-vdW and 0.27 (30%) in RPBE. These are too few for a pass.", "A lower arrangement may exist. A fragment that is no step's reactant has seldom had such a start.", "Of 161 random states and tops on covered faces, a search twice as long from another seed found one lower by over 0.1 eV for 29 (18%), by 1.12 eV at most, and only a higher one for 25. It found one for 1 of the 2 that had none.", "In 14 random cases with no spin in the narrower cells, VASP's r²SCAN+rVV10 gave the saddles' heights over their two ends within 0.008 eV of this program's on average (1.0% of their mean size), and 0.04 eV at worst."], "outcome": "The top is a saddle that was converged on DFT's forces, with a negative curvature along its mode. DFT relaxations from its two sides gave the structures before and after it. Those could stop at 0.05 eV/Å, so either may be a shelf and no true minimum.", "top_above_the_reactants_eV": {"covered": {"rev-vdW-DF2": 1.11, "r²SCAN+rVV10": 1.04, "optB88-vdW": 1.16, "RPBE": 1.55, "range": "0.51 eV, 42% of their mean size (0.12 eV without RPBE)"}, "clean": {"rev-vdW-DF2": 0.9, "r²SCAN+rVV10": 0.94, "optB88-vdW": 0.9, "RPBE": 1.15}}, "top_above_the_free_molecule_eV": {"covered": {"rev-vdW-DF2": 0.53, "r²SCAN+rVV10": 0.25, "optB88-vdW": 0.51, "RPBE": 1.92, "range": "1.67 eV, 208% of their mean size (0.28 eV without RPBE)", "signs": "agree"}, "clean": {"rev-vdW-DF2": -0.1, "r²SCAN+rVV10": -0.26, "optB88-vdW": -0.12, "RPBE": 0.77}}, "top_above_the_products_eV": {"covered": {"rev-vdW-DF2": 0.9, "r²SCAN+rVV10": 0.85, "optB88-vdW": 0.93, "RPBE": 0.93, "range": "0.08 eV, 9% of their mean size (0.08 eV without RPBE)"}, "clean": {"rev-vdW-DF2": 1.02, "r²SCAN+rVV10": 1.09, "optB88-vdW": 1.0, "RPBE": 1.13}}, "reaction_energy_eV": {"covered": {"rev-vdW-DF2": 0.22, "r²SCAN+rVV10": 0.19, "optB88-vdW": 0.23, "RPBE": 0.63, "range": "0.44 eV, 139% of their mean size (0.04 eV without RPBE)", "signs": "agree"}, "clean": {"rev-vdW-DF2": -0.13, "r²SCAN+rVV10": -0.15, "optB88-vdW": -0.1, "RPBE": 0.02}}, "rise_of_the_top_from_the_clean_face_eV": {"rev-vdW-DF2": 0.63, "r²SCAN+rVV10": 0.51, "optB88-vdW": 0.63, "RPBE": 1.15, "range": "0.64 eV, 88% of their mean size (0.12 eV without RPBE)", "signs": "agree"}, "rates": {"about": "By transition-state theory, at kT/h over the highest in free energy of the top and the two sides, with no tunnelling, diffusion or count of equivalent paths. Where two fragments meet, a constant is per site, and is to be multiplied by both coverages. The adsorbate's atoms vibrate harmonically on a rigid slab, with imaginary modes and those under 50 cm⁻¹ raised to that, which understates the entropy of what is loosely bound. They leave out the layer's own vibrations and the entropy of its arrangements.", "°C": [200, 300, 400], "forward": {"rev-vdW-DF2_zero_point_change_to_the_top_eV": -0.05, "rev-vdW-DF2_prefactor_over_the_top_at_300_°C_per_s": "6.5e+11", "log10_rate_constant_per_s": {"rev-vdW-DF2": [0.4, 2.5, 3.9], "r²SCAN+rVV10": [1.2, 3.1, 4.4], "optB88-vdW": [-0.1, 2.0, 3.5], "RPBE": [-4.3, -1.4, 0.6], "range": [5.5, 4.5, 3.8], "range_without_RPBE": [1.3, 1.1, 0.9]}}, "backward": {"rev-vdW-DF2_zero_point_change_to_the_top_eV": 0.01, "rev-vdW-DF2_prefactor_over_the_top_at_300_°C_per_s": "5.0e+12", "log10_rate_constant_per_s": {"rev-vdW-DF2": [3.1, 4.8, 6.0], "r²SCAN+rVV10": [3.6, 5.2, 6.3], "optB88-vdW": [2.7, 4.5, 5.7], "RPBE": [2.8, 4.5, 5.7], "range": [0.9, 0.7, 0.6], "range_without_RPBE": [0.9, 0.7, 0.6]}}, "from_the_gas": {"about": "Of an ideal gas that is trapped at every collision, and then either leaves or takes this step, on 15 sites a nm². It assumes a free way to where the path begins, which may be a ready hole in the layer, so the real chance may be orders of magnitude lower.", "collisions_per_site_and_s_at_10_Pa": [12000.0, 11000.0, 10000.0], "log10_chance_per_collision_if_the_way_in_is_free": {"rev-vdW-DF2": [-10.1, -9.0, -8.3], "r²SCAN+rVV10": [-7.2, -6.6, -6.2], "optB88-vdW": [-9.8, -8.9, -8.1], "RPBE": [-24.9, -21.3, -18.7], "range": [17.7, 14.7, 12.5], "range_without_RPBE": [2.9, 2.4, 2.1]}}}, "in_rev-vdW-DF2": {"apart": {"HCOOH*": "O to 1 Rh", "CHOH*": "C to 2 Rh", "O*": "O to 2 Rh"}, "along_the_path": {"before": {"eV_against_the_top_on_the_structures_mesh": -0.61, "parting_O1–C2_Å": 1.38, "bonded": "O to 2 Rh; C to 1 Rh"}, "top": {"eV_against_the_top_on_the_structures_mesh": 0.0, "parting_O1–C2_Å": 2.01, "bonded": "O to 2 Rh; C to 1 Rh"}, "after": {"eV_against_the_top_on_the_structures_mesh": -0.58, "parting_O1–C2_Å": 2.94, "bonded": "O to 2 Rh; C to 2 Rh"}}, "at_the_top": {"bonds_to_the_slab_Å": {"O1–Rh(s)": [1.94, 1.99], "C2–Rh(s)": [2.0]}, "own_bonds_Å": {"C2–H3": 1.1, "C2–O4": 1.34, "O4–H5": 0.99}, "bader_charge_e": -0.66, "bader_charges_e": {"O1": -0.76, "C2": 0.56, "H3": 0.08, "O4": -1.09, "H5": 0.56}, "work_function_eV": {"the_layer_alone": 4.25, "with_it": 4.36}, "wavenumbers_cm-1": "358i 87 157 248 275 397 466 480 555 897 1116 1155 1340 2917 3335", "to_the_nearest_spectators_Å": ["H5–H(l) 2.29", "H5–C(l) 2.82", "O1–H(l) 3.46"], "structure_Å": "O1 0.00 0.00 1.18; C2 0.50 1.88 0.69; H3 1.49 1.60 1.08; O4 -0.17 2.62 1.59; H5 -1.02 2.89 1.15; Rh(s) -1.51 0.16 -0.03; Rh(s) 0.76 -1.38 -0.03; Rh(s) 0.01 1.91 -1.25; H(l) -2.79 2.36 2.50; C(l) -2.05 5.51 1.37; H(l) 2.30 -2.24 2.47"}}, "notes": ["In RPBE the reactant lies above the free molecule at this structure, so barriers and rates from that state mean little there."], "doubts": ["Some of these results are doubtful; see the notes after them."], "notes_on_the_results": {"doubts": ["In rev-vdW-DF2 1 of 5 starts of CHOH* on the clean face didn't stay as they were. The lowest of those became COH* + H*, 0.42 eV below the given state, which may be short-lived."]}, "run_times": ["a search for a fragment's layers with the learned potential PET-MAD (152 atoms): 5,100 s on 16 vCPUs (AMD EPYC).", "anneals by molecular dynamics, and relaxations with a learned potential, and not DFT (96 atoms): 37 s on one shared H100.", "relaxations with a learned potential, and not DFT (96 atoms): 2 s on one shared H100.", "rev-vdW-DF2 relaxation of a slab in our DFT code, 5 runs (96 atoms): 108 to 557 s each on 16 vCPUs (AMD EPYC).", "rev-vdW-DF2 single point on a slab in our DFT code, with a search for lower electronic states, 4 runs (96 to 101 atoms): 27 to 535 s each on 16 vCPUs (AMD EPYC, Intel Xeon).", "a search for a fragment's poses with the learned potential PET-MAD (77 atoms): 394 s on 16 vCPUs (AMD EPYC).", "a search for a step's saddles with the learned potential PET-MAD, 2 runs (77 to 101 atoms): 385 to 2,581 s each on 16 vCPUs (AMD EPYC).", "a search for a fragment's poses among spectators with the learned potential PET-MAD (101 atoms): 558 s on 16 vCPUs (Intel Xeon).", "rev-vdW-DF2 search for a saddle and its ends in our DFT code, with the learned potential PET-MAD choosing the steps (101 atoms): 987 s on 16 vCPUs (AMD EPYC).", "r²SCAN+rVV10 single point on a slab in our DFT code, with a search for lower electronic states, 2 runs (96 to 101 atoms): 156 to 517 s each on 16 vCPUs (AMD EPYC, Intel Xeon).", "optB88-vdW single point on a slab in our DFT code, with a search for lower electronic states, 2 runs (96 to 101 atoms): 53 to 161 s each on 16 vCPUs (AMD EPYC, Intel Xeon).", "RPBE single point on a slab in our DFT code, with a search for lower electronic states, 2 runs (96 to 101 atoms): 71 to 75 s each on 16 vCPUs (Intel Xeon).", "rev-vdW-DF2 force constants of an adsorbate by finite differences in our DFT code (101 atoms): 669 s on 16 vCPUs (Intel Xeon)."]}